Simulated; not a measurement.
{"formula": "Ca3C3Se", "space_group": "P3m1", "property": "spin–orbit splittings at the band edges", "method": {"name": "r²SCAN with spin–orbit coupling", "program": "dft", "known_error": "In our tests on 11 semiconductors with no atom heavier than tellurium, r²SCAN's split-off energies were typically 5% under the measured ones (in Carrier and Wei, arXiv:cond-mat/0403409), while its gaps are usually too narrow, and its spin splittings have had only one test against measurement (Sakano et al., arXiv:1205.3005)."}, "notes": ["The bands, and so the gap, were made self-consistent with spin–orbit coupling, with no atom moved.", "The remaining notes are on the crystal's structure and ground state.", "The gap in r²SCAN is typically 20 to 30% too narrow, by our tests."], "caution": "The crystal's structure or ground state is in some doubt; see the notes after the results.", "values": {"r²SCAN_gap_without_the_coupling_eV": 1.63, "r²SCAN_gap_with_the_coupling_eV": 1.63, "valence_top_at": "Γ", "conduction_bottom_at": "M", "valence_spin_splitting_meV": 0, "valence_spin_splitting_coefficient_α_eV_Å": "under 0.05", "conduction_spin_splitting_meV": 0, "conduction_spin_splitting_coefficient_α_eV_Å": "under 0.05"}, "structure": {"cell": {"a": 4.184, "c": 9.563}, "sites": [["Ca", "1a", 0, 0, 0], ["Ca", "1b", "1/3", "2/3", 0.3225], ["Ca", "1c", "2/3", "1/3", 0.6434], ["C", "1a", 0, 0, 0.2444], ["C", "1a", 0, 0, 0.3839], ["C", "1a", 0, 0, 0.5218], ["Se", "1b", "1/3", "2/3", 0.8465]], "relaxed_in": "r²SCAN", "starting_structure": "a calculated one from the Open Quantum Materials Database"}, "ground_state": {"method": "r²SCAN", "program": "dft", "energy_above_hull_meV_per_atom": 133, "magnetic_order": "none"}, "notes_on_the_results": {"notes": ["Without the coupling, neither edge is a threefold level that lies clear of the other bands, so no split-off energy is given.", "Spins at the valence edge: the band's two branches lie within 1 meV of each other. Near Γ they have no splitting that is linear in k, or one with a coefficient under 0.05 eV Å.", "Spins at the conduction edge: the band's two branches lie within 1 meV of each other. Near M they have no splitting that is linear in k, or one with a coefficient under 0.05 eV Å. The fit gives about 0.016, which is too small to be resolved here.", "The remaining notes are on the crystal's structure and ground state.", "The crystal's relaxation began in space group Cm with 7 atoms in the primitive cell, and ended within 0.03 Å of the higher symmetry of space group P3m1.", "Another structure of this formula, one from OQMD in space group P-6m2, lies 39 meV per atom below the crystal."]}, "run_times": {"this_property": ["r²SCAN+SOC single point with band energies (7 atoms, 72 k-points, with a search for the band edges over many further k-points): 12 s on 16 vCPUs (AMD EPYC)."]}}